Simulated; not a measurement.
{"formula": "Ti6ZnC", "space_group": "R-3", "property": "orbital make-up of the electronic states", "method": {"name": "r²SCAN, with Löwdin's projections of the states", "program": "our DFT code", "known_error": "In our tests on 61 crystals, our DFT code and VASP agreed within 0.05 eV on a centre and 1 point on a share nine times in ten, but another choice of orbitals often changes a share by 10 to 60% of itself, and typically moves a centre by 0.1 eV, or by 0.3 for an early metal's d and 0.7 for a metal's p."}, "notes": ["Our DFT code projects the states on free atoms' orbitals, made orthogonal by Löwdin's method, and our own script averages over energy, so counts and shares are approximate.", "A shell's centre is the mean energy of the middle 80% of its filled states, over all its element's atoms, and its marks are the means around their 10% and 90% points. Its count includes its share of the bonds, so a formally empty shell has one too.", "In our tests against measurement (in arXiv:1505.05245 and arXiv:2007.11150), r²SCAN put the d states of Zn and Cd 1.6 to 3.2 eV too high.", "Energies are from the Fermi level, and states are counted down to −17 eV. A shell may have gaps between its marks, so its centre is a mean and needn't be a level. Weight in a distant band can pull a mark far out, and the centre too.", "Densities of states are of both spins, and are converged to about 5%, except beside narrow peaks and in dips. Those at the Fermi level are averaged over about 0.1 eV, so beside a steep edge they take in its tail.", "The rest of the states lies in shells that aren't named, such as most elements' outer s, or in no orbital, as between the atoms. Most metals' empty p shells aren't projected on, so their neighbours' counts and shares take in part of that weight."], "caution": "The crystal's structure or ground state is in some doubt; see the notes after the results.", "structure": {"cell": {"a": 7.79, "c": 7.092}, "sites": [["Ti", "18f", 0.0666, 0.2431, 0.6677], ["Zn", "3a", 0, 0, 0], ["C", "3b", 0, 0, 0.5]], "relaxed_in": "r²SCAN", "starting_structure": "a calculated one from the Alexandria database"}, "values": {"filled_shells": {"Ti 3d": {"electrons_per_atom": 2.9, "centre_eV": -1.36, "lower_mark_eV": -4.1, "upper_mark_eV": -0.3}, "Zn 3d": {"electrons_per_atom": 9.9, "centre_eV": -6.88, "lower_mark_eV": -6.9, "upper_mark_eV": -6.8}, "C 2p": {"electrons_per_atom": 3.4, "centre_eV": -3.79, "lower_mark_eV": -4.6, "upper_mark_eV": -1.7}}, "states_at_the_fermi_level_per_eV_per_atom": 0.86, "mean_states_per_eV_per_atom_in_ranges_from_the_fermi_level": {"−1.5 to 0 eV": 1.17, "−0.3 to 0 eV": 0.87, "0 to 0.3 eV": 0.82, "0 to 1.5 eV": 1.01}, "shares_at_the_fermi_level_percent": {"Ti 3d": 87, "C 2p": 2, "the rest": 10}, "states_at_the_fermi_level_per_eV_per_atom_of_its_element": {"Ti 3d": 1.0, "Zn 3d": 0.019, "C 2p": 0.13}}, "ground_state": {"method": "r²SCAN", "program": "our DFT code", "energy_above_hull_meV_per_atom": 100, "magnetic_order": "ferromagnetic", "kind_of_order_is_decided_in_this_method": false}, "notes_on_the_results": {"notes": ["Within 1.5 eV of the Fermi level the density of states, per eV and atom and averaged over about 0.1 eV, is highest (1.65) at −0.85 eV. It stays above half of that from −1.48 to +0.08 eV. Within 1.5 eV of the Fermi level it is lowest (0.76) at +0.15 eV.", "The remaining notes are on the crystal's structure and ground state.", "The magnetic order is undecided, since the lowest states are too close to rank with confidence. DFT often gives a metal weak moments that the real one lacks, so this one's may not be real."]}, "run_times": {"this_property": ["Our DFT code, r²SCAN single point with density of states (8 atoms, 7×7×7 k-mesh, 14×14×14 k-mesh for the density of states, spin-polarised): 29 s on 16 vCPUs (AMD EPYC)."]}}